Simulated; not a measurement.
{"formula": "Y2ZnSnGe", "space_group": "Pmmn", "property": "orbital make-up of the electronic states", "method": {"name": "r²SCAN, with Löwdin's projections of the states", "program": "our DFT code", "known_error": "In our tests on 61 crystals, our DFT code and VASP agreed within 0.05 eV on a centre and 1 point on a share nine times in ten, but another choice of orbitals often changes a share by 10 to 60% of itself, and typically moves a centre by 0.1 eV, or by 0.3 for an early metal's d and 0.7 for a metal's p."}, "notes": ["Our DFT code projects the states on free atoms' orbitals, made orthogonal by Löwdin's method, and our own script averages over energy, so counts and shares are approximate.", "A shell's centre is the mean energy of the middle 80% of its filled states, over all its element's atoms, and its marks are the means around their 10% and 90% points. Its count includes its share of the bonds, so a formally empty shell has one too.", "In our tests against measurement (in arXiv:1505.05245 and arXiv:2007.11150), r²SCAN put the d states of Zn and Cd 1.6 to 3.2 eV too high.", "Energies are from the Fermi level, and states are counted down to −17 eV. A shell may have gaps between its marks, so its centre is a mean and needn't be a level. Weight in a distant band can pull a mark far out, and the centre too.", "Densities of states are of both spins, and are converged to about 5%, except beside narrow peaks and in dips. Those at the Fermi level are averaged over about 0.1 eV, so beside a steep edge they take in its tail.", "The rest of the states lies in shells that aren't named, such as most elements' outer s, or in no orbital, as between the atoms. Most metals' empty p shells aren't projected on, so their neighbours' counts and shares take in part of that weight.", "The d shell of Y is wide enough to take in part of the neighbours' states, so its weight in the filled states and at the Fermi level can be too high.", "These states are calculated without spin–orbit coupling, which would split Sn 5p."], "structure": {"origin_choice": 2, "cell": {"a": 4.385, "b": 7.359, "c": 7.559}, "sites": [["Y", "4e", 0.25, 0.5052, 0.2189], ["Zn", "2a", 0.25, 0.25, 0.5944], ["Sn", "2b", 0.25, 0.75, 0.5982], ["Ge", "2a", 0.25, 0.25, 0.9183]], "relaxed_in": "r²SCAN", "starting_structure": "a calculated one from the Alexandria database"}, "values": {"filled_shells": {"Y 4d": {"electrons_per_atom": 2.0, "centre_eV": -2.21, "lower_mark_eV": -7.1, "upper_mark_eV": -0.5}, "Zn 3d": {"electrons_per_atom": 9.9, "centre_eV": -7.68, "lower_mark_eV": -8.2, "upper_mark_eV": -7.3}, "Sn 5s": {"electrons_per_atom": 1.5, "centre_eV": -7.55, "lower_mark_eV": -9.0, "upper_mark_eV": -3.9}, "Sn 5p": {"electrons_per_atom": 3.4, "centre_eV": -2.23, "lower_mark_eV": -5.0, "upper_mark_eV": -0.7}, "Ge 4s": {"electrons_per_atom": 1.4, "centre_eV": -8.33, "lower_mark_eV": -9.2, "upper_mark_eV": -5.5}, "Ge 4p": {"electrons_per_atom": 3.4, "centre_eV": -1.9, "lower_mark_eV": -3.9, "upper_mark_eV": -0.8}}, "states_at_the_fermi_level_per_eV_per_atom": 0.24, "mean_states_per_eV_per_atom_in_ranges_from_the_fermi_level": {"−1.5 to 0 eV": 0.62, "−0.3 to 0 eV": 0.24, "0 to 0.3 eV": 0.26, "0 to 1.5 eV": 0.44}, "shares_at_the_fermi_level_percent": {"Y 4d": 66, "Sn 5p": 14, "Ge 4p": 11, "Zn 3d": 1, "the rest": 8}, "states_at_the_fermi_level_per_eV_per_atom_of_its_element": {"Y 4d": 0.4, "Zn 3d": 0.007, "Sn 5s": 0.006, "Sn 5p": 0.17, "Ge 4s": 0.005, "Ge 4p": 0.14}}, "ground_state": {"method": "r²SCAN", "program": "our DFT code", "energy_above_hull_meV_per_atom": 64, "magnetic_order": "none"}, "notes_on_the_results": {"notes": ["Within 1.5 eV of the Fermi level the density of states, per eV and atom and averaged over about 0.1 eV, is highest (1.08) at −1.40 eV. It stays above half of that from −2.28 to −0.73 eV, which reaches beyond those 1.5 eV. Within 1.5 eV of the Fermi level it is lowest (0.23) at +0.05 eV."]}, "run_times": {"this_property": ["Our DFT code, r²SCAN single point with density of states (10 atoms, 200 k-points, 1,215-point k-mesh for the density of states): 27 s on 16 vCPUs (AMD EPYC)."]}}